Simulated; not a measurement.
{"formula": "C9H7FO", "space_group": "P-1", "property": "orbital make-up of the electronic states", "method": {"name": "r²SCAN+rVV10, with Löwdin's projections of the states", "program": "our DFT code", "known_error": "In our tests on 61 crystals, our DFT code and VASP agreed within 0.05 eV on a centre and 1 point on a share nine times in ten, but another choice of orbitals often changes a share by 10 to 60% of itself, and typically moves a centre by 0.1 eV, or by 0.3 for an early metal's d and 0.7 for a metal's p."}, "notes": ["Our DFT code projects the states on free atoms' orbitals, made orthogonal by Löwdin's method, and our own script averages over energy, so counts and shares are approximate.", "A shell's centre is the mean energy of the middle 80% of its filled states, over all its element's atoms, and its marks are the means around their 10% and 90% points. Its count includes its share of the bonds, so a formally empty shell has one too.", "Energies are from the valence-band top, and states are counted down to −12 eV. A shell may have gaps between its marks, so its centre is a mean and needn't be a level. Weight in a distant band can pull a mark far out, and the centre too.", "The shares of the highest filled and the lowest empty state are means over any states that are degenerate with them. Those within 0.3 eV can differ, since a flatter band nearby can outweigh that state.", "The rest of the states lies in shells that aren't named, such as most elements' outer s, or in no orbital, as between the atoms.", "The remaining notes are on the crystal's structure and ground state.", "In a crystal of molecules, the gap in r²SCAN+rVV10 was typically 35 to 45% narrower than by G₀W₀ in our tests."], "caution": "Some of these results are doubtful; see the notes after them.", "values": {"filled_shells": {"C 2p": {"electrons_per_atom": 2.8, "centre_eV": -4.72, "lower_mark_eV": -9.3, "upper_mark_eV": -1.0}, "H 1s": {"electrons_per_atom": 0.7, "centre_eV": -5.43, "lower_mark_eV": -10.1, "upper_mark_eV": -2.5}, "O 2p": {"electrons_per_atom": 4.6, "centre_eV": -3.08, "lower_mark_eV": -6.4, "upper_mark_eV": -0.1}, "F 2p": {"electrons_per_atom": 5.3, "centre_eV": -5.88, "lower_mark_eV": -9.1, "upper_mark_eV": -3.2}}, "shares_within_0.3_eV_of_the_valence_band_top_percent": {"O 2p": 64, "C 2p": 30, "H 1s": 2, "the rest": 4}, "shares_within_0.3_eV_of_the_conduction_band_bottom_percent": {"C 2p": 73, "O 2p": 16, "H 1s": 6, "F 2p": 2, "the rest": 4}, "shares_of_the_highest_filled_state_percent": {"O 2p": 66, "C 2p": 29, "H 1s": 2, "the rest": 4}, "shares_of_the_lowest_empty_state_percent": {"C 2p": 73, "O 2p": 14, "H 1s": 7, "F 2p": 2, "the rest": 4}}, "structure": {"cell": {"a": 6.449, "b": 9.21, "c": 12.057, "alpha": 98.82, "beta": 93.98, "gamma": 107.58}, "sites": [["C", "2i", 0.0034, 0.1874, 0.4392], ["C", "2i", 0.0151, 0.4882, 0.7189], ["C", "2i", 0.0484, 0.6868, 0.6121], ["C", "2i", 0.0659, 0.3997, 0.3138], ["C", "2i", 0.1361, 0.9457, 0.8855], ["C", "2i", 0.1606, 0.7173, 0.9829], ["C", "2i", 0.1796, 0.8638, 0.4862], ["C", "2i", 0.2042, 0.4608, 0.685], ["C", "2i", 0.2358, 0.6592, 0.5749], ["C", "2i", 0.2418, 0.0483, 0.8195], ["C", "2i", 0.2377, 0.8407, 0.9132], ["C", "2i", 0.3164, 0.5481, 0.6116], ["C", "2i", 0.3204, 0.7589, 0.494], ["C", "2i", 0.3379, 0.6375, 0.9831], ["C", "2i", 0.4355, 0.8408, 0.8731], ["C", "2i", 0.4385, 0.051, 0.7774], ["C", "2i", 0.4641, 0.0562, 0.1956], ["C", "2i", 0.493, 0.2817, 0.0879], ["H", "2i", -0.0214, 0.9456, 0.9111], ["H", "2i", 0.0057, 0.0924, 0.3732], ["H", "2i", -0.0012, 0.6385, 0.9462], ["H", "2i", 0.1181, 0.8538, 0.3976], ["H", "2i", 0.1664, 0.2306, 0.4876], ["H", "2i", 0.1416, 0.7683, 0.068], ["H", "2i", 0.2092, 0.3814, 0.28], ["H", "2i", 0.2584, 0.3719, 0.7152], ["H", "2i", 0.2839, 0.984, 0.5155], ["H", "2i", 0.2749, 0.5137, 0.9473], ["H", "2i", 0.3128, 0.061, 0.2279], ["H", "2i", 0.4176, 0.6453, 0.0678], ["H", "2i", 0.4629, 0.5285, 0.5829], ["H", "2i", 0.5064, 0.1331, 0.7234], ["O", "2i", 0.3279, 0.3139, 0.1088], ["O", "2i", 0.4752, 0.7581, 0.441], ["F", "2i", 0.0957, 0.6007, 0.2119], ["F", "2i", 0.1446, 0.1513, 0.7917]], "relaxed_in": "r²SCAN+rVV10", "starting_structure": "a measured one from the Crystallography Open Database"}, "ground_state": {"method": "r²SCAN+rVV10", "program": "our DFT code", "energy_above_hull_meV_per_atom": 209, "magnetic_order": "none"}, "notes_on_the_results": {"notes": ["What a shell has below the lowest energy that is counted, as in the 2s bands of N, O and F, is left out, so its count can be short. That limit may run through a band here, so the marks and centres of H 1s may depend on it.", "The remaining notes are on the crystal's structure and ground state.", "Its volume ends 9% smaller than in the measured structure from which it began. The calculation leaves out thermal and zero-point expansion."]}, "run_times": {"this_property": ["Our DFT code, r²SCAN+rVV10 single point with density of states (72 atoms, 36 k-points, 315-point k-mesh for the density of states): 6.0 min on 16 vCPUs (Intel Xeon)."]}}